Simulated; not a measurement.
{"formula": "Cu3PS4", "space_group": "Pmn2_1", "property": "the gap's shift by zero-point motion and by warming, and its slope", "method": {"name": "the gap with temperature, starting from the crystal as relaxed in r²SCAN", "program": "VASP 6.6.1; our DFT code; the learned potential PET-OMAD; the learned potential PET-MAD", "settings": {"functional": "r2SCAN"}, "run_in": "r²SCAN", "by_quantity": ["band gap: r²SCAN's gap plus its shift to 300 K, by r²SCAN's harmonic phonons, and in part a learned potential's expansion of a structure that it relaxed and DFT didn't", "slope of the gap with temperature, zero-point shift of the gap: r²SCAN's harmonic phonons, and in part a learned potential's expansion of a structure that it relaxed and DFT didn't"], "in_general": "Second-order perturbation theory (Allen, Heine and Cardona, non-adiabatic) shifts the ground state's band edges by PBEsol's or r²SCAN's harmonic phonons, corrected for long polar waves. Thermal expansion comes from a learned potential, which relaxes the crystal itself, and its effect from the ground state's method. Anharmonicity, spin–orbit coupling and excitons are omitted. PBE's zero-point shifts mostly lie within 25% of measured ones (Miglio and others, 2020), and slopes are usually too gentle. A run that names no functional takes r²SCAN where the tool allows that for the crystal, and otherwise PBEsol. In our tests on 15 crystals, r²SCAN's zero-point shifts were 40% over measured ones at the median. PBEsol's shifts are ABINIT's or Quantum ESPRESSO 7.5's, with our own pseudopotentials. r²SCAN's are VASP's, from displaced supercells. Our scripts join the sums and work out α, the expansion, supercells' force constants and, outside ABINIT, the longest waves."}, "values": {"zero-point_shift_of_the_gap_with_r²SCAN's_phonons_in_meV": -124, "shift_of_the_gap_at_300_K_from_the_static_crystal's_with_r²SCAN's_phonons_in_meV": -208, "change_of_the_gap_with_temperature_near_300_K_with_r²SCAN's_phonons_in_meV/K": -0.492, "change_of_the_gap_with_temperature_near_300_K_at_a_fixed_lattice_with_r²SCAN's_phonons_in_meV/K": -0.428, "zero-point_shift_of_the_gap_at_a_fixed_lattice_with_r²SCAN's_phonons_in_meV": -110, "shift_of_the_gap_at_300_K_at_a_fixed_lattice_with_r²SCAN's_phonons_in_meV": -183, "band_gap_at_300_K_with_r²SCAN's_phonons_in_eV": 1.18, "Fröhlich_coupling_α_of_the_more_strongly_coupled_carrier_with_r²SCAN's_phonons": 0.2}, "structure": {"cell": {"a": 7.22, "b": 6.291, "c": 6.038}, "sites": [["Cu", "2a", 0, 0.1514, 0], ["Cu", "4b", 0.2471, 0.3248, 0.4924], ["P", "2a", 0, 0.8256, 0.5027], ["S", "2a", 0, 0.1355, 0.6231], ["S", "2a", 0, 0.8213, 0.158], ["S", "4b", 0.2372, 0.668, 0.6183]], "relaxed_in": "r²SCAN", "starting_structure": "a measured one from the Crystallography Open Database"}, "notes_on_the_results": {"notes": ["The gap with temperature, by the non-adiabatic theory of Allen, Heine and Cardona in VASP, with r²SCAN's electrons and harmonic phonons in the ground state's own cell. Between the ground state's band edges this calculation has a gap of 1.43 eV.", "At a fixed lattice, zero-point motion moves the valence edge (at the zone-boundary point k = (0, 0.5, 0)) by +19 meV and the conduction edge (at a point near k = (0, 0, 0.4)) by −91, and so the gap by −110. At 300 K these are +16, −167 and −183 meV.", "For comparison, the long-range field of polar phonons alone would bind a hole by 11 meV (α = 0.24, with ⟨√m⟩² = 0.81 electron masses), and an electron by 10 meV (α = 0.24, with ⟨√m⟩² = 0.78 electron masses). That is Fröhlich's αħω, with ε∞ = 8.6, ε₀ = 9.9 and a mean polar phonon of 43 meV. The Born charges and ε∞ are by perturbation theory in our DFT code, with r²SCAN.", "The phonons' mean energy is 28 meV. The atoms' root mean square displacements along one axis at 0 and 300 K are, in pm: P 4.5 and 7.6; S 4.9 and 8.6; Cu 5.2 and 11.5.", "The thermal expansion is by the quasi-harmonic approximation to first order, in the learned potential PET-OMAD, on a structure that the potential relaxed and DFT didn't. Put on the ground state's own cell, it changes the volume by +0.74% at 0 K and +1.33% at 300 K, by which temperature it has changed a by +0.33%, b by +0.49% and c by +0.51%. In r²SCAN that moves the gap by −15 and −26 meV, with a slope of −0.064 meV/K near 300 K. A second learned potential, PET-MAD, gives its own expansion, likewise of a structure that it relaxed, by which the gap in r²SCAN moves by −15 and −31 meV, with a slope of −0.083 meV/K. Such potentials' expansions are typically 10 to 20% off measurement, and they often err on which axis expands more.", "In all, the gap lies −124 meV from the static crystal's at 0 K, and −208 meV at 300 K. Near 300 K it changes by −0.492 meV/K: −0.428 by vibrations and −0.064 by expansion. With r²SCAN's static gap of 1.39 eV, that leaves 1.18 eV at 300 K.", "The phonons were calculated in one supercell, of 64 atoms and with one wave vector for its electrons, and interpolated to a mesh of 10×12×14, with a correction for longer polar waves. Halving that mesh moves the shifts at 0 and 300 K by 5 and 3 meV, and the slope by 0.00 meV/K. Another valley lies close to the valence edge, and may shift differently. Another valley lies close to the conduction edge, and may shift differently. The interpolation has the atoms' dipoles but not their quadrupoles, which overstates the piezoelectric coupling to sound, and can steepen the gap's fall by a few hundredths of a meV/K."], "on_the_method": {"caveats": ["A second learned potential, PET-MAD, gives its own expansion, likewise of a structure that it relaxed, by which the gap in r²SCAN moves by −15 and −31 meV, with a slope of −0.083 meV/K. Such potentials' expansions are typically 10 to 20% off measurement, and they often err on which axis expands more."]}}, "run_times": {"this_calculation": ["Our DFT code, r²SCAN single point, 8 runs (16 atoms): from 18 s (96 k-points) to 34 s (150 k-points) on 4 vCPUs (Intel Xeon), summing to 4.0 min.", "Our DFT code, r²SCAN DFPT permittivity and Born charges with their ground state (16 atoms, 96 k-points, further k-points of its own for the field's response): 66 s on 16 vCPUs (AMD EPYC).", "The learned potential PET-OMAD, relaxation, and quasi-harmonic phonons in supercells (16-atom unit cell): 2.9 min on 4 vCPUs (AMD EPYC).", "Our DFT code, r²SCAN single point with band energies, 7 runs (16 atoms, 36 k-points): from 12 s to 20 s (both of those: bands at 49 k-points) on 16 vCPUs, summing to 98 s.", "Our DFT code, r²SCAN single point with band energies, 2 runs (16 atoms, 36 k-points, bands at 4 k-points): 20 to 21 s each on 4 vCPUs (Intel Xeon).", "The learned potential PET-MAD, relaxation, and quasi-harmonic phonons in supercells (16-atom unit cell): 3.5 min on 4 vCPUs (AMD EPYC)."]}}